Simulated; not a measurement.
{"formula": "Ni2CrV3(PO4)6", "space_group": "P1", "property": "band gap", "method": {"name": "HSE06, without phonons or spin–orbit coupling", "program": "dft", "known_error": "In our tests on 44 magnetic insulators of 3d metals, HSE06 missed the measured gap, mostly an edge of absorption, by 0.7 eV on average, and was usually too wide."}, "notes": ["HSE06's band edges were sought on its k-mesh, at points where the ground state's bands lie at or near their edges, and where its own levels pointed to a narrower gap. So a place that symmetry doesn't fix is usually taken from those bands, and is only rough.", "HSE06 can hold up moments and open a false gap in a compound that is really a metal, as many with one d electron or a mixed valence are.", "Coordinates of k are in the reciprocal axes of the conventional cell.", "The remaining notes are on the crystal's structure and ground state.", "r²SCAN+U can choose the wrong magnetic order, or give one to a crystal that really has none.", "With a U, an order of the d orbitals can distort a crystal far more than it really does."], "caution": "The crystal's structure or ground state is in some doubt; see the notes after the results.", "values": {"band_gap_eV": 1.49, "gap_type": "direct", "valence_top_at": "near k = (0.38, −0.01, 0.59)", "conduction_bottom_at": "near k = (0.38, −0.01, 0.59)", "least_direct_gap_eV": 1.49, "sizes_of_the_largest_moments_within_atomic_spheres_μB": {"Cr": 2.41, "Ni": 1.78, "V": 1.5}}, "structure": {"cell": {"a": 8.337, "b": 8.346, "c": 8.366, "alpha": 61.11, "beta": 61.24, "gamma": 61.25}, "sites": [["Ni", "1a", 0, 0, 0], ["Ni", "1a", 0.4992, 0.4996, 0.5007], ["Cr", "1a", 0.8599, 0.86, 0.8608], ["V", "1a", 0.142, 0.1385, 0.14], ["V", "1a", 0.3558, 0.3566, 0.3583], ["V", "1a", 0.6422, 0.6427, 0.6442], ["P", "1a", 0.0429, 0.7493, 0.4603], ["P", "1a", 0.2488, 0.5432, 0.9567], ["P", "1a", 0.4584, 0.0423, 0.749], ["P", "1a", 0.544, 0.9554, 0.2498], ["P", "1a", 0.749, 0.4586, 0.044], ["P", "1a", 0.9552, 0.2496, 0.5451], ["O", "1a", 0.0077, 0.8123, 0.6178], ["O", "1a", 0.0522, 0.9086, 0.261], ["O", "1a", 0.0907, 0.7424, 0.9456], ["O", "1a", 0.1168, 0.3206, 0.5005], ["O", "1a", 0.185, 0.3849, 0.9916], ["O", "1a", 0.2432, 0.5872, 0.4393], ["O", "1a", 0.2595, 0.051, 0.9061], ["O", "1a", 0.3197, 0.4973, 0.1174], ["O", "1a", 0.3868, 0.9919, 0.1836], ["O", "1a", 0.4123, 0.5609, 0.7577], ["O", "1a", 0.4393, 0.2426, 0.5862], ["O", "1a", 0.4978, 0.1163, 0.3205], ["O", "1a", 0.5042, 0.8827, 0.6755], ["O", "1a", 0.5604, 0.7562, 0.4135], ["O", "1a", 0.5861, 0.4383, 0.2436], ["O", "1a", 0.6165, 0.0065, 0.8123], ["O", "1a", 0.6763, 0.5041, 0.8843], ["O", "1a", 0.7427, 0.945, 0.0914], ["O", "1a", 0.7555, 0.4131, 0.5641], ["O", "1a", 0.8121, 0.6165, 0.0091], ["O", "1a", 0.8835, 0.6764, 0.5044], ["O", "1a", 0.9079, 0.2596, 0.053], ["O", "1a", 0.9445, 0.0913, 0.7442], ["O", "1a", 0.9925, 0.1873, 0.3868]], "relaxed_in": "r²SCAN+U (U = 2.4 eV on Ni, 1 eV on Cr and 1 eV on V)", "starting_structure": "a calculated one from the Materials Project"}, "ground_state": {"method": "r²SCAN+U", "program": "dft", "energy_above_hull_meV_per_atom": 17, "band_gap_eV": 0.3, "magnetic_order": "ferromagnetic", "kind_of_order_is_decided_in_this_method": false}, "notes_on_the_results": {"notes": ["Both edges belong to the majority spin.", "The valence bands are as high at the zone-boundary point k = (0.5, 0, 0.5), to within 0.01 eV.", "The conduction bands are as low at a point near k = (0, 0.33, −0.33), to within 0.01 eV.", "The remaining notes are on the crystal's structure and ground state.", "The crystal's structure is within 0.1 Å of space group R3.", "The crystal's relaxation began in space group R3 with 36 atoms in the primitive cell, and didn't keep that symmetry.", "The magnetic order is undecided, since the lowest states are too close to rank with confidence."]}, "run_times": {"this_property": ["HSE06 single point with band energies, 3 runs (36 atoms, 3×3×3 k-mesh, spin-polarised): from 4.1 min (bands at 8 k-points) to 4.6 min (bands at 15 k-points) on 32 vCPUs (AMD EPYC), summing to 13 min."]}}